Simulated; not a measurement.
{"formula": "Hf5Zr5Sb6", "space_group": "Amm2", "property": "plasma frequency and Fermi velocity", "method": {"name": "r²SCAN", "program": "The DFT code and BoltzTraP2 26.3.1", "known_error": "In our tests on 28 metals, its plasma frequencies missed the measured ones by 13% in the median and were mostly too high, most of all in the magnets Fe and FeSn, at 1.7 and 2.6 times the measured."}, "notes": ["BoltzTraP2 interpolated the bands from 730 irreducible k-points. The sums over the Fermi surface are at 300 K, without spin–orbit coupling. The plasma frequency is Drude's, unscreened. All electrons are taken to have one mean free path λ, which isn't calculated. Correlations that make electrons heavier are left out.", "These are the figures of the magnetic order that is given, and can change much with that order."], "caution": "The crystal's structure or ground state is in some doubt; see the notes after the results.", "structure": {"cell": {"a": 5.722, "b": 14.609, "c": 8.471}, "sites": [["Hf", "2a", 0, 0, 0], ["Hf", "8f", 0.25, 0.1669, 0.2447], ["Zr", "2b", 0.5, 0, 0.4866], ["Zr", "4d", 0, 0.1267, 0.6182], ["Zr", "4e", 0.5, 0.1272, 0.8727], ["Sb", "2a", 0, 0, 0.3559], ["Sb", "2b", 0.5, 0, 0.1323], ["Sb", "4d", 0, 0.1934, 0.939], ["Sb", "4e", 0.5, 0.1935, 0.5512]], "relaxed_in": "r²SCAN", "starting_structure": "a calculated one from the Alexandria database"}, "values": {"plasma_frequency_eV": 2.46, "rms_fermi_velocity_1e5_m_per_s": 2.75, "resistivity_times_mean_free_path_1e-16_ohm_m2": 25.3, "lowest_plasma_frequency_eV": 2.05, "highest_plasma_frequency_eV": 3.09, "resistivity_times_mean_free_path_along_best_axis_1e-16_ohm_m2": 17.7, "resistivity_times_mean_free_path_along_worst_axis_1e-16_ohm_m2": 32.7, "spin_polarisation_of_current_percent": -17}, "ground_state": {"method": "r²SCAN", "program": "dft", "energy_above_hull_meV_per_atom": 49, "magnetic_order": "ferromagnetic", "kind_of_order_is_decided_in_this_method": false}, "notes_on_the_results": {"notes": ["The plasma frequency is 3.09 eV along a, 2.09 along c and 2.05 along b, with a root mean square of 2.46.", "The resistivity times λ is 17.7 × 10⁻¹⁶ Ω m² along a, 31.7 along c and 32.7 along b, with a harmonic mean of 25.3.", "The mean plasma frequency is 1.58 eV for the majority spin and 1.88 eV for the minority spin, which add in squares. In these sums the two spins have 0.43 and 0.24 states per eV and atom, with root-mean-square velocities of 2.22 and 3.50 × 10⁵ m/s. With one relaxation time, the current's spin polarisation is 17%, in favour of the minority spin.", "The remaining notes are on the crystal's structure and ground state.", "The magnetic order is undecided, since the lowest states are too close to rank with confidence. DFT often gives a metal weak moments that the real one lacks, so this one's may not be real."]}, "run_times": {"this_property": ["r²SCAN single point with band energies, 8 runs (16 atoms, 324 k-points, spin-polarised): from 2.4 min (bands at 112 k-points) to 11 min (bands at 320 k-points) on 16 vCPUs, summing to 50 min.", "BoltzTraP2, band interpolation and Boltzmann transport, 4 runs (16 atoms, 20 bands): from 4 s (52 irreducible k-points) to 7 s (730 irreducible k-points) on 4 vCPUs (AMD EPYC), summing to 19 s.", "Together these used 13 vCPU-hours."]}}